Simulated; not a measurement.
{"formula": "Ba3SrY2Sb2O12", "space_group": "R3", "property": "Raman spectrum", "method": {"name": "harmonic modes at Γ, from force constants, Born charges and Raman tensors by perturbation theory in r²SCAN, with Placzek's formula for a powder's areas at 532 nm and 300 K, off resonance", "program": "The DFT code, with our own scripts for the modes, their symmetries and their areas", "known_error": "In our tests on 40 insulators, half of 110 measured Raman lines were met within 1.4%, and nine in ten within 7%; the line of largest area was the one that is measured strongest in 8 of 10 crystals (whose spectra we took from memory), and no efficiency was set against a measured one."}, "notes": ["Strongest means of largest area. Widths aren't calculated, and a narrow line may stand taller.", "Only a few kinds of bond are examined in naming a mode's motion, so it may also stretch others.", "Polar modes are given at their transverse frequencies, with only the Raman area that is scattered within about 15 cm⁻¹ of those. Their longitudinal and oblique waves scatter at other frequencies, and are left out of the lines, the total and the shares.", "Stability away from Γ wasn't calculated.", "The values leave out spin–orbit coupling.", "The remaining notes are on the crystal's structure and ground state.", "The gap in r²SCAN is typically 20 to 30% too narrow, by our tests."], "caution": "Some of these results are doubtful; see the notes after them.", "values": {"lines_allowed_by_symmetry": 38, "strongest_line_cm-1": 756, "strongest_line_percent_of_area": 37, "strongest_line_efficiency_1e-9_per_cm_per_sr": 74, "total_efficiency_1e-9_per_cm_per_sr": 200, "lines": [{"frequency_cm-1": 35, "symmetry": "E", "area_percent_of_strongest": null, "kinetic_energy_and_motion": "O 91%"}, {"frequency_cm-1": 78, "symmetry": "A", "area_percent_of_strongest": 1, "kinetic_energy_and_motion": "Sr 84%"}, {"frequency_cm-1": 87, "symmetry": "E", "area_percent_of_strongest": 2, "kinetic_energy_and_motion": "Ba 71%"}, {"frequency_cm-1": 94, "symmetry": "E", "area_percent_of_strongest": "<1", "kinetic_energy_and_motion": "Ba 62%, Sr 25%"}, {"frequency_cm-1": 96, "symmetry": "A", "area_percent_of_strongest": 1, "kinetic_energy_and_motion": "Ba 86%"}, {"frequency_cm-1": 99, "symmetry": "A", "area_percent_of_strongest": 1, "kinetic_energy_and_motion": "Ba 95%"}, {"frequency_cm-1": 114, "symmetry": "A", "area_percent_of_strongest": 4, "kinetic_energy_and_motion": "Ba 67%, O 15%"}, {"frequency_cm-1": 115, "symmetry": "E", "area_percent_of_strongest": 31, "kinetic_energy_and_motion": "Ba 47%, Sr 42%"}, {"frequency_cm-1": 124, "symmetry": "E", "area_percent_of_strongest": 1, "kinetic_energy_and_motion": "Ba 51%, O 20%, Sb 17%"}, {"frequency_cm-1": 133, "symmetry": "A", "area_percent_of_strongest": 16, "kinetic_energy_and_motion": "O 99%"}, {"frequency_cm-1": 139, "symmetry": "E", "area_percent_of_strongest": 2, "kinetic_energy_and_motion": "O 76%, Ba 17%"}, {"frequency_cm-1": 155, "symmetry": "E", "area_percent_of_strongest": "<1", "kinetic_energy_and_motion": "O 50%, Sb 38%"}, {"frequency_cm-1": 172, "symmetry": "A", "area_percent_of_strongest": 2, "kinetic_energy_and_motion": "O 93%"}, {"frequency_cm-1": 193, "symmetry": "A", "area_percent_of_strongest": "<1", "kinetic_energy_and_motion": "Sb 71%, O 27%"}, {"frequency_cm-1": 220, "symmetry": "A", "area_percent_of_strongest": "<1", "kinetic_energy_and_motion": "Y 78%"}, {"frequency_cm-1": 224, "symmetry": "E", "area_percent_of_strongest": "<1", "kinetic_energy_and_motion": "Y 78%, O 17%"}, {"frequency_cm-1": 229, "symmetry": "A", "area_percent_of_strongest": "<1", "kinetic_energy_and_motion": "Y 68%, O 28%"}, {"frequency_cm-1": 231, "symmetry": "E", "area_percent_of_strongest": "<1", "kinetic_energy_and_motion": "Y 53%, O 43%"}, {"frequency_cm-1": 240, "symmetry": "E", "area_percent_of_strongest": "<1", "kinetic_energy_and_motion": "O 79%, Y 18%"}, {"frequency_cm-1": 246, "symmetry": "A", "area_percent_of_strongest": "<1", "kinetic_energy_and_motion": "O 97%"}, {"frequency_cm-1": 270, "symmetry": "A", "area_percent_of_strongest": "<1", "kinetic_energy_and_motion": "O 99%"}, {"frequency_cm-1": 273, "symmetry": "E", "area_percent_of_strongest": "<1", "kinetic_energy_and_motion": "O 86%"}, {"frequency_cm-1": 324, "symmetry": "A", "area_percent_of_strongest": "<1", "kinetic_energy_and_motion": "Sb 55%, O 37%"}, {"frequency_cm-1": 330, "symmetry": "E", "area_percent_of_strongest": "<1", "kinetic_energy_and_motion": "Sb 49%, O 44%"}, {"frequency_cm-1": 344, "symmetry": "E", "area_percent_of_strongest": "<1", "kinetic_energy_and_motion": "O 68%, Sb 30%"}, {"frequency_cm-1": 359, "symmetry": "E", "area_percent_of_strongest": "<1", "kinetic_energy_and_motion": "O 98%"}, {"frequency_cm-1": 371, "symmetry": "A", "area_percent_of_strongest": 3, "kinetic_energy_and_motion": "O 99%"}, {"frequency_cm-1": 382, "symmetry": "E", "area_percent_of_strongest": 21, "kinetic_energy_and_motion": "O 99%"}, {"frequency_cm-1": 405, "symmetry": "A", "area_percent_of_strongest": 1, "kinetic_energy_and_motion": "O 92%"}, {"frequency_cm-1": 421, "symmetry": "A", "area_percent_of_strongest": "<1", "kinetic_energy_and_motion": "O 85%"}, {"frequency_cm-1": 550, "symmetry": "E", "area_percent_of_strongest": 3, "kinetic_energy_and_motion": "O 99%; stretches Sb–O"}, {"frequency_cm-1": 566, "symmetry": "E", "area_percent_of_strongest": 70, "kinetic_energy_and_motion": "O 100%; stretches Sb–O"}, {"frequency_cm-1": 609, "symmetry": "A", "area_percent_of_strongest": "<1", "kinetic_energy_and_motion": "O 94%; stretches Sb–O"}, {"frequency_cm-1": 614, "symmetry": "E", "area_percent_of_strongest": "<1", "kinetic_energy_and_motion": "O 94%; stretches Sb–O"}, {"frequency_cm-1": 623, "symmetry": "E", "area_percent_of_strongest": "<1", "kinetic_energy_and_motion": "O 95%; stretches Sb–O"}, {"frequency_cm-1": 731, "symmetry": "A", "area_percent_of_strongest": "<1", "kinetic_energy_and_motion": "O 97%; stretches Sb–O"}, {"frequency_cm-1": 745, "symmetry": "A", "area_percent_of_strongest": 6, "kinetic_energy_and_motion": "O 93%; stretches Sb–O"}, {"frequency_cm-1": 756, "symmetry": "A", "area_percent_of_strongest": 100, "kinetic_energy_and_motion": "O 100%; stretches Sb–O"}], "optical_modes_by_where_symmetry_allows_them": {"Raman and infrared": "19A + 19E"}, "mean_electronic_permittivity": 3.9}, "structure": {"cell": {"a": 5.944, "c": 28.988}, "sites": [["Ba", "3a", 0, 0, 0], ["Ba", "3a", 0, 0, 0.2497], ["Ba", "3a", 0, 0, 0.4997], ["Sr", "3a", 0, 0, 0.7484], ["Y", "3a", 0, 0, 0.3754], ["Y", "3a", 0, 0, 0.874], ["Sb", "3a", 0, 0, 0.1241], ["Sb", "3a", 0, 0, 0.6252], ["O", "9b", 0.0187, 0.5349, 0.2522], ["O", "9b", 0.0213, 0.5629, 0.7515], ["O", "9b", 0.1404, 0.3517, 0.8301], ["O", "9b", 0.1499, 0.3545, 0.3319]], "relaxed_in": "r²SCAN", "starting_structure": "a calculated one from the Materials Project"}, "ground_state": {"method": "r²SCAN", "program": "dft", "energy_above_hull_meV_per_atom": 9, "magnetic_order": "none"}, "notes_on_the_results": {"notes": ["Its lines under 50 cm⁻¹ aren't counted among the strongest, in the shares or in the efficiencies. They lie close to the laser's own line, and their areas go nearly as the inverse square of an unsure frequency. As calculated, and in percent of the strongest line above 50 cm⁻¹, the area is 256 at 35 cm⁻¹.", "The line at 566 cm⁻¹ is 70% as strong as the strongest, so the calculation's error could make them change places.", "In the vibration at 756 cm⁻¹, with the largest move of an atom taken as 0.1 Å, the first-order changes of length include +0.05 to +0.10 Å for Sb–O (1.99 Å long) and −0.10 to −0.05 Å for Y–O (2.22 to 2.23 Å long).", "For the three strongest lines above 50 cm⁻¹, the sites with at least 15% of the kinetic energy are: O4 (43%), O2 (29%) and O1 (16%) in the A line at 756 cm⁻¹; O1 (30%), O3 (26%), O2 (24%) and O4 (20%) in the E line at 566 cm⁻¹; Sr (42%) and Ba2 (22%) in the E line at 115 cm⁻¹. An element's sites are numbered in the structure's order.", "The remaining notes are on the crystal's structure and ground state.", "The crystal's relaxation began in space group P1 with 20 atoms in the primitive cell, and ended within 0.03 Å of the higher symmetry of space group R3."]}, "run_times": {"this_property": ["r²SCAN DFPT Γ-point phonons, permittivity and Born charges with their ground state (20 atoms, 32 k-points, further k-points of its own for the field's response): 84 s on 16 vCPUs (AMD EPYC).", "r²SCAN DFPT Raman tensors and χ⁽²⁾ with their ground state (20 atoms, 18 k-points, 4×4×4 k-mesh for the density and further k-points of its own for the field's response): 3.5 min on 16 vCPUs (AMD EPYC).", "Together these used 79 vCPU-minutes."]}}